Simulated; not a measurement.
{"formula": "Cd0.636Mg0.364Se", "space_group": "P6_3mc", "property": "random alloy", "of": {"alloy": "Cd1-xMgxSe", "x": 0.364}, "method": {"name": "r²SCAN+rVV10 on a special quasirandom cell of 88 atoms, at 0 K and without the entropy of mixing; the gap is HSE06's without spin–orbit coupling, self-consistent on one k-point, plus what a dense mesh adds in the end members, and with degenerate band edges averaged", "program": "The DFT code, and icet 4.0 for the arrangement", "known_error": "In our tests on 14 alloys of tetrahedral semiconductors, the gap (with spin–orbit coupling, where that was calculated) was on average 0.2 eV narrower than the measured one (mostly at low temperature); outside the nitrides the bowing was on average 0.1 eV off, and usually too small; and six alloys' interaction parameters lay on average 0.03 eV from those fitted to phase diagrams, usually above."}, "notes": ["The gap with spin–orbit coupling is HSE06's, less the 0.11 eV that the coupling takes from the end members' gaps in r²SCAN+rVV10, in proportion.", "Among measured and predicted phases the hull is of CdSe (P6_3mc) and MgSe (Fm-3m), and lies 7 meV per atom below the end members in this structure, from which the mixing energy is taken.", "The distances are means over each shared site's 4 nearest atoms.", "The formation energy is relative to hcp Cd, hcp Mg and trigonal Se.", "Our list of phases has no other structure of this formula, so none was compared."], "values": {"band_gap_eV": 2.25, "band_gap_with_spin_orbit_eV": 2.14, "gap_type": "direct", "valence_top_at": "Γ", "conduction_bottom_at": "Γ", "bowing_at_this_x_eV": 0.41, "end_members_gaps_in_this_structure_eV": {"CdSe": 1.58, "MgSe": 3.68}, "mixing_energy_meV_per_atom": 2.5, "interaction_parameter_eV_per_shared_site": 0.021, "formation_energy_eV_per_atom": -0.989, "density_g_per_cm3": 4.81, "volume_Å3_per_atom": 27.52, "volume_above_vegards_law_percent": -0.1, "mean_nearest_neighbour_distances_Å": {"Cd–Se": 2.64, "Mg–Se": 2.57}}, "structure": {"cell": {"a": 4.273, "c": 6.961}, "sites": [[{"Cd": 0.636, "Mg": 0.364}, "2b", "1/3", "2/3", 0], ["Se", "2b", "1/3", "2/3", 0.3762]], "relaxed_in": "r²SCAN+rVV10", "starting_structure": "one between the relaxed CdSe and MgSe, both begun in the structure of CdSe, which is a measured one from the Crystallography Open Database"}, "ground_state": {"method": "r²SCAN+rVV10", "program": "dft", "energy_above_hull_meV_per_atom": 9}, "notes_on_the_results": {"notes": ["The structure is the supercell's average, in CdSe's symmetry, and the atoms lie up to 0.11 Å from its sites. A learned potential took the relaxation's first steps, and DFT finished it."]}, "run_times": {"this_property": ["r²SCAN+rVV10 single point, 6 runs (4 atoms): from 4 s (486 k-points) to 23 s (144 k-points, spin-polarised) on 4 vCPUs, summing to 66 s.", "r²SCAN+rVV10 relaxation, 2 runs (4 atoms, 4 steps): 9 s (144 k-points) and 16 s (108 k-points) on 4 vCPUs.", "r²SCAN+rVV10 relaxation (88 atoms, 2×2×2 k-mesh, 4 steps): 26 min on 16 vCPUs (AMD EPYC).", "r²SCAN+rVV10 single point with band energies, 6 runs (4 atoms): from 3 s (144 k-points, bands at 3 k-points) to 8 s (108 k-points, bands at 64 k-points) on 4 vCPUs, summing to 32 s.", "r²SCAN+rVV10 single point with band energies (88 atoms, 1 k-point, bands at 1 k-point): 2.6 min on 16 vCPUs (Intel Xeon).", "The learned potential PET-MAD, first guess at the structure, which DFT may not use (4 atoms): 10 s on 4 vCPUs (Intel Xeon).", "The learned potential PET-MAD, relaxations of the shaken end members, with the choice of their supercell (88 atoms): 29 s on 4 vCPUs (Intel Xeon).", "HSE06 single point with band energies, 4 runs (4 atoms, bands at 2 k-points): from 14 s (22 k-points) to 38 s (196 k-points) on 16 vCPUs (AMD EPYC), summing to 1.7 min.", "icet and the learned potential PET-MAD, search for a special quasirandom structure, and its relaxation to start DFT from (88 atoms): 28 s on 4 vCPUs (Intel Xeon).", "r²SCAN+rVV10+SOC single point with band energies, 2 runs (4 atoms, 22 k-points, bands at 2 k-points): 12 to 16 s each on 4 vCPUs (AMD EPYC).", "HSE06 single point with unfolded bands (88 atoms, 1 k-point, bands at 1 k-point): 26 min on 32 vCPUs (AMD EPYC).", "Together these used 22 vCPU-hours.", "Its runs, timed or not, include those on its pure end members."]}}